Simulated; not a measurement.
{"formula": "RbYNiS3", "space_group": "P2_1/m", "property": "relaxed structure and formation energy", "method": {"name": "r²SCAN+rVV10", "program": "dft"}, "notes": ["A learned potential took the relaxation's first steps, and DFT finished it. No distortion of lower symmetry was looked for, except any that an order of spins or orbitals brings, so the crystal may be unstable against one.", "The hull is built from a list of measured and predicted phases of these elements, in the same method. Most of those were relaxed by a learned potential and then loosely by DFT, which in a few left the potential's cell as it was.", "In our tests the cohesive energies of 22 transition metals missed by 0.4 eV per atom on average, and a compound carries its elements' errors in proportion.", "A label such as S1 counts that element's sites, in the structure's order.", "Our list of phases has no other structure of this formula, so none was compared.", "A non-collinear magnetic order, of which none was calculated, may be lower.", "Its gap is called direct or indirect in the zone of the magnetic cell, which is twice as large as the crystal's primitive cell and folds its bands.", "r²SCAN's large moments can open a gap in a chalcogenide or pnictide of Fe, Co or Ni that is really a metal, as FeSe is, though a real gap may also be over twice as wide.", "r²SCAN+rVV10 can choose the wrong magnetic order, or give one to a crystal that really has none."], "caution": "Some of these results are doubtful; see the notes after them.", "structure": {"cell": {"a": 8.978, "b": 3.931, "c": 9.199, "beta": 108.3}, "sites": [["Rb", "2e", 0.198, 0.25, 0.2309], ["Y", "2e", 0.6666, 0.25, 0.1442], ["Ni", "2e", 0.0798, 0.25, 0.5912], ["S", "2e", 0.1206, 0.25, 0.8476], ["S", "2e", 0.5365, 0.25, 0.8377], ["S", "2e", 0.8228, 0.25, 0.4637]], "relaxed_in": "r²SCAN+rVV10", "before_relaxation": {"source": "a calculated one from the Open Quantum Materials Database", "space_group": "P2_1/m", "cell": {"a": 8.987, "b": 3.938, "c": 9.39, "beta": 108.93}, "sites": [["Rb", "2e", 0.2059, 0.25, 0.2402], ["Y", "2e", 0.6699, 0.25, 0.1413], ["Ni", "2e", 0.0767, 0.25, 0.5966], ["S", "2e", 0.1169, 0.25, 0.8498], ["S", "2e", 0.5345, 0.25, 0.8392], ["S", "2e", 0.8261, 0.25, 0.4567]]}}, "values": {"formation_energy_eV_per_atom": -1.539, "energy_above_hull_meV_per_atom": 84, "cohesive_energy_eV_per_atom": 4.76, "band_gap_eV": 0.21, "gap_is_direct": false, "least_direct_gap_eV": 0.24, "density_g_per_cm3": 3.55, "volume_Å3_per_atom": 25.69, "magnetic_order": "antiferromagnetic", "kind_of_order_is_decided_in_this_method": true, "net_moment_μB_per_formula_unit": 0.0, "dimensions_of_bonding": 3, "is_polar": false, "nearest_neighbours_Å": {"Ni–S": 2.24, "Y–S": 2.69, "Rb–S": 3.3}, "neighbours": {"Rb": "7 S at 3.30 to 3.48 Å", "Y": "6 S at 2.69 to 2.83 Å [YS₆ octahedron, angles 82 to 96°]", "Ni": "4 S (1 at 2.24 and 3 at 2.27 Å) and 2 Ni at 2.69 Å [NiS₄ tetrahedron, angles 106 to 120°]", "S1": "1 Ni at 2.27 Å, 2 Y at 2.73 Å and 3 Rb (2 at 3.36 and 1 at 3.37 Å)", "S2": "3 Y (1 at 2.69 and 2 at 2.72 Å) and 2 Rb at 3.30 Å", "S3": "3 Ni (1 at 2.24 and 2 at 2.27 Å), 1 Y at 2.83 Å and 2 Rb at 3.48 Å"}, "shortest_distances_of_other_pairs_Å": {"Y–Ni": 3.39, "Rb–Ni": 3.78, "Y–Y": 3.86, "Rb–Rb": 3.93}, "lowest_mixture_of_other_formulas": [{"formula": "RbYS2", "space_group": "R-3m", "share_of_atoms": 0.667, "formation_energy_eV_per_atom": -2.182, "structure_is_from": "the Materials Project"}, {"formula": "NiS", "space_group": "P6_3/mmc", "share_of_atoms": 0.333, "formation_energy_eV_per_atom": -0.506}], "energy_above_that_mixture_meV_per_atom": 84}, "notes_on_the_results": {"notes": ["Through its 6 S, Y shares edges with 4 Y and 2 Ni, and a corner with 1 Ni. Through its 4 S, Ni shares edges with 2 Y and 2 Ni, and corners with 1 Y and 2 Ni (Ni–S–Ni 120°). That count leaves out Rb.", "The formation energy is relative to bcc Rb, hcp Y (ferromagnetic in r²SCAN+rVV10, unlike the real metal; the moments lower that metal by about 40 meV per Y atom), ferromagnetic fcc Ni and orthorhombic S₈.", "In its magnetic order, a distortion strains the crystal by up to 0.5% and shifts atoms by up to 0.02 Å, which is averaged out in the structure that is given."], "on_the_method": {"known_error": "On compounds with a large volume per atom in our tests, it missed measured formation enthalpies by 0.06 eV per atom and volumes by 1.7% on average. Its competing phases and elements may have used any of our builds. Put on one zero, their energies agreed within 0.13 meV per atom in nine of ten, but about one magnetic run in fifty ended in another state."}}, "run_times": {"relaxation_and_ground_state": ["The learned potential PET-OMat, first guess at the structure, which DFT may not use (12 atoms): 11 s on 4 vCPUs (AMD EPYC).", "r²SCAN+rVV10 single point (12 atoms, 36 k-points, spin-polarised): 26 s on 4 vCPUs (Intel Xeon).", "r²SCAN+rVV10 single point, 21 runs: from 7 s (12 atoms, 150 k-points, light settings) to 4.0 min (48 atoms, 80 k-points, spin-polarised) on 16 vCPUs (Intel Xeon), summing to 16 min.", "r²SCAN+rVV10 relaxation, 3 runs (spin-polarised): from 60 s (24 atoms, 36 k-points, 5 steps) to 77 s (12 atoms, 120 k-points, 9 steps) on 16 vCPUs (Intel Xeon), summing to 3.3 min.", "r²SCAN+rVV10 single point with band energies, 2 runs (24 atoms, 160 k-points, spin-polarised): 99 s (bands at 101 k-points) and 2.0 min (bands at 21 k-points) on 16 vCPUs (Intel Xeon).", "Together these used 6.0 vCPU-hours."]}}